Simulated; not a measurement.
{"formula": "Sb2Te3", "space_group": "R-3m", "property": "a dopant's or impurity's charge states, levels and formation energy", "of": {"defect": "Ge on Sb's site"}, "series": ["Guests on Sb's site in Sb2Te3 (R-3m)", "Ge on Sb's site in different crystals"], "results": {"r²SCAN+rVV10": {"method": {"name": "r²SCAN+rVV10 supercell at one k-point, searched from several starting structures in PBEsol, corrected for its size, and set against HSE06's band edges, with the energies of the states that are stable or nearly so from a larger supercell of 95 atoms at four k-points", "program": "VASP 6.6.1 for the supercells and the alignment of the band edges, and our DFT code for the host's permittivities, gap in HSE06 and competing phases, with our own scripts for the search, the relaxations and the size correction", "known_error": "As it's run here, 23 levels of single acceptors were 0.20 eV from measured ones on average, or 48% of their mean depth, and mostly too deep. It gave no value for 1 more, which may be the harder ones. For impurities of all sorts it missed our pass mark in Ge, since it lacked over a fifth of the levels and it often mistook the change from one guest to another: 29 levels were 24% of the gap off on average, and mostly too high. The tests of the method as it's run here weren't blind: the calculation, and our rules for which values count, were refined after results on those cases had been seen, though nothing was fitted to them. With earlier builds and no larger supercell, a blind test missed our pass mark on 15 acceptors, whose depths were 0.20 eV from measured ones on average (75% of the mean depth), and mostly too large. Formation energies were checked only for 8 interstitial 3d metals in Si, and were 0.43 eV (16%) from measured ones on average, and mostly too low.", "formation_energies": "They are VASP's, all raised by 0.02 eV, which is our DFT code's difference from it on single points at a charge of −1, each with its own elements. That is because VASP's PAW files here are lighter."}, "values": {"host_band_gap_in_HSE06_eV": 0.43, "stable_charges": [0, -1], "transition_levels": [{"charges": "0/-1", "rests_on": "a hydrogen-like model with r²SCAN's band mass", "above_valence_band_eV": 0.0, "below_conduction_band_eV": 0.43, "kind": "shallow acceptor"}], "formation_energy_with_fermi_level_at_valence_band_top_eV": {"0": 0.1, "-1": 0.1}, "formation_energy_with_fermi_level_in_mid_gap_eV": -0.12, "growth_for_these_energies": {"favours_the_defect": "most", "chemical_potentials_from_elements_at_0_K_eV": {"Ge": 0.0, "Sb": -0.14}, "in_equilibrium_with": ["solid GeSbTe₃ (structure by analogy)"]}}, "bader_charges": {"method": "Bader's partition of r²SCAN+rVV10's density in our DFT code, on VASP's structures and spins, in units of e. They are usually much smaller than formal charges.", "by_the_cell's_charge": {"−1": {"guest": 0.42, "atom_that_it_replaces": 0.59, "nearest_neighbours": [{"element": "Te", "count": 6, "mean_charge": -0.44, "in_the_perfect_crystal": -0.42}]}}}, "second_code": {"method": "Our DFT code repeated the stable states in r²SCAN+rVV10 as single points on VASP's structures and spins, with its own PAW files and its own energies of the elements. It then searched each for a lower electronic state, with the spin free and the atoms held. The structures, the band edges, any change in a larger supercell and any hydrogen-like estimate are taken from the first calculation, so those aren't checked.", "formation_energy_from_the_elements_in_mid_gap": {"VASP_eV": -0.01, "dft_eV": 0.01}, "search_by_charge": {"−1": "It found no state more than 0.05 eV lower."}}}, "HSE06": {"method": {"name": "HSE06 supercell at one k-point, with the atoms relaxed from where r²SCAN+rVV10 left them after a search in PBEsol, and corrected for its size, with r²SCAN+rVV10's changes of energy in a larger supercell of 95 atoms at four k-points", "program": "Our DFT code, after the semilocal runs in VASP 6.6.1, with our own scripts for the search, the relaxations and the size correction", "known_error": "As it's run here, 22 levels of single acceptors were 0.12 eV from measured ones on average, or 29% of their mean depth. It gave no value for 2 more, which may be the harder ones. For impurities of all sorts it missed our pass mark in Ge, since it lacked over a fifth of the levels and it often mistook the change from one guest to another: 30 levels were 24% of the gap off on average, and mostly too high. The tests of the method as it's run here weren't blind: the calculation, and our rules for which values count, were refined after results on those cases had been seen, though nothing was fitted to them."}, "values": {"host_band_gap_eV": 0.47, "stable_charges": [0, -1], "transition_levels": [{"charges": "0/-1", "rests_on": "a hydrogen-like model with r²SCAN's band mass", "above_valence_band_eV": 0.0, "below_conduction_band_eV": 0.47, "kind": "shallow acceptor"}]}}, "DD-RSH-CAM": {"method": {"name": "DD-RSH-CAM supercell at one k-point, with the atoms relaxed from where r²SCAN+rVV10 left them after a search in PBEsol, and corrected for its size, with r²SCAN+rVV10's changes of energy in a larger supercell of 95 atoms at four k-points", "program": "Our DFT code, after the semilocal runs in VASP 6.6.1, with our own scripts for the search, the relaxations and the size correction", "known_error": "As it's run here, 20 levels of single acceptors were 0.53 eV from measured ones on average, or 122% of their mean depth, and mostly too deep. We count that as a miss. It gave no value for 4 more, which may be the harder ones. For impurities of all sorts it missed our pass mark in Ge, since it lacked over a fifth of the levels and it often mistook the change from one guest to another: 30 levels were 23% of the gap off on average, and mostly too high. The tests of the method as it's run here weren't blind: the calculation, and our rules for which values count, were refined after results on those cases had been seen, though nothing was fitted to them."}, "values": {"host_band_gap_eV": 0.28, "stable_charges": [0, -1], "transition_levels": [{"charges": "0/-1", "rests_on": "a hydrogen-like model with r²SCAN's band mass", "above_valence_band_eV": 0.0, "below_conduction_band_eV": 0.28, "kind": "shallow acceptor"}]}}}, "agreement": "The functionals r²SCAN+rVV10, HSE06 and DD-RSH-CAM agree that this defect can turn negative (an acceptor level), and that it is stable at a charge of 0 and −1. A level counts here however deep it is, and needn't dope the crystal. The one level that can be compared is (0/−1): r²SCAN+rVV10, HSE06 and DD-RSH-CAM make it shallow by the same hydrogen-like model, and differ by under 1% of the gap. These results aren't independent: the hybrids start from r²SCAN+rVV10's structures and spins, or from each other's, and try no other charge, and r²SCAN+rVV10 takes HSE06's band edges.", "formation_energy_from_the_elements_in_mid_gap": {"about": "The guest comes from its element at 0 K, and any atom that it replaces returns to its own, so no compound limits their chemical potentials. The Fermi level is in the middle of HSE06's gap, and each method has its own lowest charge there. The elements have r²SCAN's structures and magnetic orders in each method, but for weak moments and moves worth under 0.05 eV, and any change that r²SCAN found in a larger supercell is added in each. Unless it's noted otherwise, the r²SCAN and rev-vdW-DF2 values are VASP's, shifted by our DFT code's difference from it on single points in r²SCAN. The HSE06 value comes from the same code and supercells as its levels, with no dispersion forces. The rev-vdW-DF2 value comes from single points in VASP on r²SCAN's structures and spins, at each charge within 0.5 eV of the lowest in r²SCAN. HSE06's and rev-vdW-DF2's formation energies haven't been checked against measurements.", "r²SCAN+rVV10": {"program": "VASP, shifted towards our DFT code", "charge": -1, "energy_eV": 0.01}, "HSE06": {"program": "our DFT code", "charge": -1, "energy_eV": -0.06, "by_charge_with_fermi_level_at_valence_band_top_eV": {"−1": 0.17}}, "rev-vdW-DF2": {"program": "VASP, shifted towards our DFT code", "charge": -1, "energy_eV": -0.18}, "agreement": {"on_the_sign": "too near zero to tell", "spread_eV": 0.19}}, "explaining_quantities": {"about": "These are for the first supercell, and the charges that came out stable, except those whose energy is only an estimate. Each functional relaxes from the last one's structure, and stops once it's predicted to gain under 8 meV more (16 in r²SCAN, after its first step), so distances may be a few hundredths of an Å off its own minimum, or still the last one's. One k-point can split bonds that should be equal, by as much as 6% for a soft centre in a narrow gap, and so a splitting of that size doesn't show a real distortion. A guest's move off its site may be false too. Orbitals are Kohn–Sham ones at the supercell's one k-point, which misses the band edges, and count from that functional's own valence-band top with no correction for the cell's charge, so they aren't transition levels. The nearest atoms needn't all be bonded.", "host_band_edges_on_r²SCAN+rVV10's_structure_with_the_mean_potentials_aligned": {"r²SCAN+rVV10": {"valence_band_top_eV": 0.0, "conduction_band_bottom_eV": 0.26}, "HSE06": {"valence_band_top_eV": -0.16, "conduction_band_bottom_eV": 0.27}}, "host_static_permittivity_in_r²SCAN_principal_values": [32.1, 232.4, 232.4], "r²SCAN+rVV10": {"moments_and_shares": "within VASP's atomic spheres", "nearest_atoms_of_the_replaced_atom_Å": {"Te": [2.98, 3.01, 3.02, 3.16, 3.17, 3.17]}, "by_charge": {"-1": {"no_atom_moved_in_this_functional": true, "nearest_atoms_Å": {"Te": [2.88, 2.91, 2.91, 3.11, 3.12, 3.15]}, "guest_off_its_site_Å": 0.01, "largest_move_of_a_host_atom_Å": 0.12, "the_cell's_moment_μB": 0, "highest_filled_orbital": {"eV": -0.29, "percent_on_the_guest": 2}, "lowest_empty_orbital": {"eV": 0.37, "percent_on_the_guest": 2}}}}, "HSE06": {"moments_and_shares": "Hirshfeld's and Voronoi's, in our DFT code", "nearest_atoms_of_the_replaced_atom_Å": {"Te": [2.97, 3.0, 3.0, 3.15, 3.16, 3.16]}, "by_charge": {"-1": {"nearest_atoms_Å": {"Te": [2.88, 2.91, 2.91, 3.12, 3.13, 3.16]}, "guest_off_its_site_Å": 0.01, "largest_move_of_a_host_atom_Å": 0.1, "the_cell's_moment_μB": 0, "highest_filled_orbital": {"eV": -0.28, "percent_on_the_guest": 2}, "lowest_empty_orbital": {"eV": 0.63, "percent_on_the_guest": 2}}}}, "DD-RSH-CAM": {"moments_and_shares": "Hirshfeld's and Voronoi's, in our DFT code", "nearest_atoms_of_the_replaced_atom_Å": {"Te": [2.97, 3.0, 3.01, 3.16, 3.17, 3.17]}, "by_charge": {"-1": {"nearest_atoms_Å": {"Te": [2.88, 2.91, 2.91, 3.12, 3.13, 3.16]}, "guest_off_its_site_Å": 0.01, "largest_move_of_a_host_atom_Å": 0.1, "the_cell's_moment_μB": 0, "highest_filled_orbital": {"eV": -0.29, "percent_on_the_guest": 2}, "lowest_empty_orbital": {"eV": 0.46, "percent_on_the_guest": 2}}}}}, "structure": {"host": {"relaxed_in": "r²SCAN+rVV10", "relaxed_by": "our DFT code", "cell": {"a": 4.286, "c": 30.922}, "sites": [["Sb", "6c", 0, 0, 0.3973], ["Te", "3a", 0, 0, 0], ["Te", "6c", 0, 0, 0.2145]], "starting_structure": "a measured one from the Crystallography Open Database"}, "defect_in_r²SCAN+rVV10": {"supercell_vectors_Å": [[10.716, -3.712, 0.0], [-4.286, 2.475, -10.307], [0.0, 14.849, 0.0]], "the_16_nearest_atoms_from_the_guest_by_charge_Å": {"-1": [["Te", 2.04, -1.16, 1.66], ["Te", -0.02, 2.4, 1.64], ["Te", -2.09, -1.16, 1.65], ["Te", 0.0, -2.42, -1.96], ["Te", 2.1, 1.22, -1.96], ["Te", -2.12, 1.23, -1.97], ["Sb", -2.13, -3.66, 0.01], ["Sb", 2.13, -3.67, 0.02], ["Sb", -2.13, 3.68, 0.01], ["Sb", 2.12, 3.68, 0.0], ["Sb", 4.25, 0.0, 0.01], ["Sb", -4.25, 0.0, 0.01], ["Sb", -2.14, -1.23, -3.94], ["Sb", 2.15, -1.22, -3.95], ["Sb", -0.01, 2.48, -3.95], ["Te", -0.03, -4.91, 1.71]]}}}, "notes": {"on all the methods": ["Charges from +1 to −1 were calculated, in a supercell of 50 atoms whose images lie 11.3 Å apart. There, at one mean-value k-point, away from Γ, VASP relaxed 19 defect structures with PBEsol, and then, with r²SCAN+rVV10, the best at each charge that the defect held. A relaxation stops, often at its first step in the second functional, once it is predicted to gain under 4 meV more in the first or 8 meV in the second (16 after its first step), and that gain is counted. One that runs out of steps may have up to 50 meV left. The size correction (after Kumagai and Oba) uses a static permittivity of 32 to over 200 by axis. Across a direct gap of only 0.29 eV that permittivity may be too large, and so the correction too small. It may also be unconverged. Of the structures in PBEsol, 4 began from random distortions, at a charge of −1. Where PBEsol left other forms near the best there, the lowest few were relaxed in r²SCAN+rVV10 too. That stage found no clearly lower state that is counted.", "Only the nearest neighbours are listed, so longer bonds may be left out.", "Every value leaves out spin–orbit coupling, which in r²SCAN+rVV10 narrows the host's gap by 0.16 eV (59%).", "The host was relaxed with its symmetry kept. On a coarser k-mesh that both codes took, VASP's gap with the supercell's PAW files differs from our DFT code's in HSE06 by −0.080 eV (−18.4%), and in DD-RSH-CAM by −0.078 eV (−27.9%). The conduction-band bottom is set by our DFT code's gap, so depths below it from VASP's cells would change by as much against VASP's own.", "DD-RSH-CAM's share of exact exchange comes from the electronic permittivity in r²SCAN, and wasn't made self-consistent. Fitted to the screening in the random-phase approximation on r²SCAN's bands, its inverse range is 1.18 Å⁻¹.", "Spin–orbit coupling closes the host's gap in r²SCAN, or nearly does, and may invert its bands, so that gap's change may understate how far the edges move.", "The search can still miss a lower structure. In 91 settled defects of a random sample, twelve further random starting structures at each charge that they held lowered the least energy at some Fermi level by over 0.1 eV in 11, in r²SCAN's first supercell. The median of those falls was 0.4 eV (17% of the gap), and the largest 1.9 eV. Counting unstable charges too, 27 of 424 states fell by over 0.1 eV. This record's values include no such further random structures.", "To scale any error here, 0.1 eV is 23% of this crystal's gap in HSE06. The tests and other runs of ours that the methods' notes cite mostly used earlier builds of the programs."], "on r²SCAN+rVV10": ["Aligned by the mean electrostatic potential, HSE06's valence-band top lies 0.16 eV below r²SCAN+rVV10's, and its conduction-band bottom 0.02 eV above r²SCAN+rVV10's, whose gap is 0.26 eV with the supercell's settings. Unless it is said below, a deep level stays put while those edges move, so its depth changes by that edge's shift.", "With r²SCAN+rVV10, VASP also relaxed the states that are stable or nearly so in a larger supercell, of 95 atoms whose images lie 14.9 Å apart, and corrected them likewise. That changed their energies by +0.02 eV at −1. In that cell they and the perfect crystal were last relaxed with four k-points in place of one, which by itself changed their energies by up to 0.03 eV. The results include those changes, while the structures are the first cell's. Any other charge takes the change of the nearest one that was repeated. Counting from the valence-band top, the first cell alone gave (0/−1) shallow, under 0.01 eV from the valence-band top by a hydrogen-like model.", "The level (0/−1) is shallow: no deeper state of its hole was found by a search that began in PBEsol, and a hydrogen-like model with a calculated band mass of 0.13 free-electron masses binds it by under 0.01 eV.", "At a charge of −1, it has 6 Te at 2.88 to 3.15 Å, where Sb had 6 Te at 3.00 to 3.17 Å.", "With the Fermi level less than 0.34 eV below the conduction-band bottom its energy is below zero, so it would form until it had pushed the Fermi level back.", "The chemical potentials rest on energies at 0 K in r²SCAN+rVV10, by our DFT code, of the elements, the host and any competing phases, each relaxed within its symmetry and searched for lower magnetic states in small cells. Those phases were picked from lists of known and predicted crystals by earlier calculations and learned potentials' estimates, so one may have been missed. Unmeasured cells that seem to be only the host with a little of the guest weren't counted.", "The formation energy depends only on the difference between the two chemical potentials, and other pairs may give the same.", "The potentials depend on a compound of which our lists have no measured structure. If it isn't really so stable, the defect would usually cost less."], "on HSE06": ["Our DFT code then relaxed the perfect cell and two of the defect's structures in HSE06, on the same lattice but without dispersion forces. The perfect cell's atoms moved by up to 0.03 Å, which gained 0.04 eV, and the defect's structures were given the same moves beforehand. The valence-band top and the gap of 0.47 eV are HSE06's by our DFT code for the crystal's own cell, whose atoms were relaxed likewise, but on a k-mesh and with its symmetry kept. That widened the gap by 0.04 eV.", "At each structure's end our DFT code searched for a lower electronic state, with the net spin free. The atoms were held in that search, so it can miss a state that is lower only once they have moved. For the states that count it found none more than 0.03 eV lower.", "With r²SCAN+rVV10, VASP also relaxed the states that are stable or nearly so in a larger supercell, of 95 atoms whose images lie 14.9 Å apart, and corrected them likewise. That changed their energies by +0.02 eV at −1. In that cell they and the perfect crystal were last relaxed with four k-points in place of one, which by itself changed their energies by up to 0.03 eV. HSE06 wasn't run in that cell, and its energies at those charges are given the same changes. Any other charge takes the change of the nearest one that was repeated.", "As the Fermi level rises through the gap, the defect's charge goes from 0 to −1. (0/−1) is shallow: no deeper state of its hole was found, and a hydrogen-like model with a calculated band mass of 0.13 free-electron masses binds it by under 0.01 eV. No positive state was found to be stable in the gap.", "Counting from the valence-band top, the study from r²SCAN+rVV10's energies, in HSE06's gap of 0.43 eV on r²SCAN's structure, has (0/−1) shallow, under 0.01 eV from the valence-band top by a hydrogen-like model.", "At a charge of −1, it has 6 Te at 2.88 to 3.16 Å, where Sb had 6 Te at 2.99 to 3.16 Å.", "In HSE06 some of the charge is in a band at a charge of 0, so that state is left out.", "The defect's own relaxation in HSE06 gained 0.01 eV at −1.", "These further numbers aren't settled. A state at a charge of 0 isn't counted, since some of the charge is in a band. If it is counted, then by HSE06's own states, at 0 and −1, (0/−1) lies 0.18 eV inside the valence band. The energy of so spread a hole depends on the cell. At its one k-point, the perfect crystal's highest filled level lies 0.29 eV below the valence-band top, and the hole gains up to 0.08 eV by exchange with itself.", "A shallow level's depth isn't the hybrid's own, since the model takes the mass and permittivity that the study in r²SCAN used."], "on DD-RSH-CAM": ["Our DFT code then relaxed the perfect cell and two of the defect's structures in DD-RSH-CAM, on the same lattice but without dispersion forces. The perfect cell's atoms moved by up to 0.01 Å, which gained 0.00 eV, and the defect's structures were given the same moves beforehand. The valence-band top and the gap of 0.28 eV are DD-RSH-CAM's by our DFT code for the crystal's own cell, whose atoms were relaxed likewise, but on a k-mesh and with its symmetry kept. That hardly changed the gap. DD-RSH-CAM's share of exact exchange falls from 100% at short range to 3% at long range, which is the inverse of the crystal's electronic permittivity, and is half way between at 0.4 Å.", "At each structure's end our DFT code searched for a lower electronic state, with the net spin free. The atoms were held in that search, so it can miss a state that is lower only once they have moved. For the states that count it found none more than 0.03 eV lower.", "With r²SCAN+rVV10, VASP also relaxed the states that are stable or nearly so in a larger supercell, of 95 atoms whose images lie 14.9 Å apart, and corrected them likewise. That changed their energies by +0.02 eV at −1. In that cell they and the perfect crystal were last relaxed with four k-points in place of one, which by itself changed their energies by up to 0.03 eV. DD-RSH-CAM wasn't run in that cell, and its energies at those charges are given the same changes. Any other charge takes the change of the nearest one that was repeated.", "As the Fermi level rises through the gap, the defect's charge goes from 0 to −1. (0/−1) is shallow: no deeper state of its hole was found, and a hydrogen-like model with a calculated band mass of 0.13 free-electron masses binds it by under 0.01 eV. No positive state was found to be stable in the gap.", "Counting from the valence-band top, the study from r²SCAN+rVV10's energies, in HSE06's gap of 0.4 eV, has (0/−1) shallow, under 0.01 eV from the valence-band top by a hydrogen-like model.", "At a charge of −1, it has 6 Te at 2.88 to 3.16 Å, where Sb had 6 Te at 2.99 to 3.17 Å.", "In DD-RSH-CAM some of the charge is in a band at a charge of 0, so that state is left out.", "The defect's own relaxation in DD-RSH-CAM gained 0.00 eV at −1.", "These further numbers aren't settled. A state at a charge of 0 isn't counted, since some of the charge is in a band. If it is counted, then by DD-RSH-CAM's own states, at 0 and −1, (0/−1) lies 0.22 eV inside the valence band. The energy of so spread a hole depends on the cell. At its one k-point, the perfect crystal's highest filled level lies 0.30 eV below the valence-band top, and the hole gains up to 0.05 eV by exchange with itself.", "A shallow level's depth isn't the hybrid's own, since the model takes the mass and permittivity that the study in r²SCAN used."]}, "run_times": ["HSE06 single point, with a search for lower states, in our DFT code (50 atoms): 193 s on 8 vCPUs (AMD EPYC).", "HSE06 relaxation, with a search for lower states, in our DFT code, 3 runs (50 atoms): 161 to 1,388 s each on 8 vCPUs (AMD EPYC, Intel Xeon).", "HSE06 band edges of the host in our DFT code (5 atoms): 8 s on 16 vCPUs (AMD EPYC).", "HSE06 relaxation of the host's own cell in our DFT code (5 atoms): 22 s on 8 vCPUs (Intel Xeon).", "HSE06 band edges of the host in our DFT code (5 atoms): 18 s on 8 vCPUs (Intel Xeon).", "DD-RSH-CAM single point, with a search for lower states, in our DFT code (50 atoms): 222 s on 8 vCPUs (AMD EPYC).", "DD-RSH-CAM relaxation, with a search for lower states, in our DFT code, 3 runs (50 atoms): 157 to 889 s each on 8 vCPUs (AMD EPYC, Intel Xeon).", "DD-RSH-CAM band edges of the host in our DFT code (5 atoms): 7 s on 16 vCPUs (AMD EPYC).", "DD-RSH-CAM relaxation of the host's own cell in our DFT code (5 atoms): 43 s on 8 vCPUs (Intel Xeon).", "DD-RSH-CAM band edges of the host in our DFT code (5 atoms): 16 s on 8 vCPUs (AMD EPYC).", "HSE06 single point of a reference in our DFT code, 2 runs (2 atoms): 16 to 18 s each on 8 vCPUs (AMD EPYC).", "r²SCAN+rVV10 single point, with a search for lower states, in our DFT code, 2 runs (50 atoms): 55 to 171 s each on 8 vCPUs (AMD EPYC, Intel Xeon).", "r²SCAN+rVV10 single point of a reference in our DFT code, 2 runs (2 atoms): 5 s each on 8 vCPUs (Intel Xeon)."]}